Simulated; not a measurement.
{"formula": "Ni3MnS4", "space_group": "P-43m", "property": "phonon spectrum", "method": {"name": "harmonic phonons by finite displacements in r²SCAN", "program": "The DFT code for the forces and phonopy 4.13 for the interpolation, with our own scripts for the force constants and sums", "known_error": "In our tests on crystals that r²SCAN makes magnetic metals, the highest optical frequency at Γ, without any longitudinal shift, was typically 4% from the measured one and at worst 19% (12 crystals), but it gave a stable ferromagnet (hcp Co) a large imaginary mode in two programs."}, "notes": ["The force constants are from frozen waves at 4 distinct wavevectors, on a superlattice that is at least 10 Å across.", "The electrons are smeared by 0.15 eV, which weakens any anomaly that comes from the Fermi surface.", "The sums over the modes are given whether or not the crystal survives to each temperature, and leave out anharmonicity, thermal expansion, the electrons' part and the spins' part.", "The forces are those of its calculated ferrimagnetic order at 0 K.", "The k-points can move a metal's low modes far: in our tests a denser mesh raised one by half in one metal, and made a large imaginary one real in another.", "The spectrum is that of this magnetic state, and weak moments that the real metal lacks could hide an instability.", "An instability that the Fermi surface causes between the calculated wavevectors could be missed, as could a weak one to a uniform strain.", "The Debye temperature is that of a Debye spectrum with the same mean frequency, and can lie far from the usual one, which rests on the sound waves.", "The dispersion's lines are in the reciprocal axes of the conventional cell, and run from Γ up to the wave that doubles the primitive cell. A point with * is interpolated, which is least sure for the lowest branches, and can make a real mode imaginary.", "The remaining notes are on the crystal's structure and ground state.", "Without a U, r²SCAN can turn an insulating sulfide or selenide with moments into a metal, as r²SCAN did GaV₄S₈ in our tests, though most such metals had no gap in HSE06 either.", "r²SCAN can give a metal moments that are too large, or that the real one lacks, and can choose the wrong order."], "caution": "The crystal's structure or ground state is in some doubt; see the notes after the results.", "values": {"has_imaginary_modes": false, "highest_frequency_cm-1": 417, "optical_frequencies_at_gamma_cm-1": [116, 116, 116, 193, 193, 193, 231, 231, 231, 284, 306, 306, 306, 330, 330, 331, 331, 331, 412, 412, 412], "frequencies_at_zone_boundary_cm-1": {"X": [56, 56, 97, 97, 104, 118, 189, 191, 191, 230, 232, 232, 279, 304, 304, 315, 317, 327, 329, 330, 330, 401, 413, 413], "M": [59, 84, 94, 94, 122, 122, 168, 192, 200, 227, 227, 234, 281, 304, 312, 312, 321, 321, 321, 326, 327, 401, 401, 417], "R": [67, 67, 67, 128, 128, 128, 159, 159, 211, 227, 227, 227, 298, 311, 311, 311, 317, 317, 326, 326, 326, 405, 405, 405]}, "dispersion_cm-1": {"(ζ, 0, 0)": {"ζ = 0": [0, 0, 0, 116, 116, 116, 193, 193, 193, 231, 231, 231, 284, 306, 306, 306, 330, 330, 331, 331, 331, 412, 412, 412], "ζ = 1/8*": [18, 18, 40, 114, 114, 114, 193, 193, 193, 231, 231, 231, 283, 306, 306, 307, 328, 330, 331, 331, 331, 411, 412, 412], "ζ = 1/4*": [35, 35, 77, 109, 109, 110, 192, 192, 192, 231, 232, 232, 282, 305, 305, 310, 323, 329, 330, 331, 331, 407, 413, 413], "ζ = 3/8*": [49, 49, 101, 101, 106, 106, 191, 191, 191, 231, 232, 232, 280, 304, 304, 313, 319, 328, 329, 330, 330, 402, 413, 413], "ζ = 1/2": [56, 56, 97, 97, 104, 118, 189, 191, 191, 230, 232, 232, 279, 304, 304, 315, 317, 327, 329, 330, 330, 401, 413, 413]}, "(ζ, ζ, 0)": {"ζ = 0": [0, 0, 0, 116, 116, 116, 193, 193, 193, 231, 231, 231, 284, 306, 306, 306, 330, 330, 331, 331, 331, 412, 412, 412], "ζ = 1/8*": [26, 35, 50, 111, 113, 113, 192, 192, 193, 231, 231, 232, 283, 305, 307, 307, 327, 328, 331, 331, 331, 411, 411, 413], "ζ = 1/4*": [51, 64, 89, 100, 107, 109, 187, 191, 195, 230, 231, 234, 282, 304, 308, 309, 323, 325, 328, 329, 330, 407, 407, 414], "ζ = 3/8*": [67, 72, 95, 98, 111, 117, 176, 191, 198, 228, 229, 234, 281, 304, 311, 311, 321, 322, 323, 328, 328, 402, 402, 416], "ζ = 1/2": [59, 84, 94, 94, 122, 122, 168, 192, 200, 227, 227, 234, 281, 304, 312, 312, 321, 321, 321, 326, 327, 401, 401, 417]}, "(ζ, ζ, ζ)": {"ζ = 0": [0, 0, 0, 116, 116, 116, 193, 193, 193, 231, 231, 231, 284, 306, 306, 306, 330, 330, 331, 331, 331, 412, 412, 412], "ζ = 1/8*": [38, 38, 59, 109, 112, 112, 191, 191, 194, 231, 231, 232, 283, 306, 306, 306, 327, 327, 330, 331, 331, 411, 411, 411], "ζ = 1/4*": [66, 66, 93, 104, 105, 105, 185, 185, 199, 230, 230, 233, 283, 308, 308, 308, 324, 324, 326, 326, 328, 408, 408, 408], "ζ = 3/8*": [71, 71, 75, 115, 115, 125, 171, 171, 208, 228, 228, 229, 291, 310, 310, 310, 320, 320, 325, 325, 327, 405, 405, 406], "ζ = 1/2": [67, 67, 67, 128, 128, 128, 159, 159, 211, 227, 227, 227, 298, 311, 311, 311, 317, 317, 326, 326, 326, 405, 405, 405]}}, "density_of_states": {"bin_width_cm-1": 25, "percent_of_modes": [0, 1, 6, 7, 10, 1, 1, 10, 1, 12, 0, 4, 22, 12, 0, 0, 12]}, "mean_frequency_cm-1": 244, "mean_frequency_by_element_cm-1": {"Ni": 181, "Mn": 290, "S": 280}, "debye_temperature_of_the_mean_frequency_K": 468, "widest_gap_cm-1": 69, "branch_groups": [{"branches": 6, "range_cm-1": [0, 128], "kinetic_energy_percent": {"Ni": 63, "S": 30}}, {"branches": 3, "range_cm-1": [159, 211], "kinetic_energy_percent": {"Ni": 84, "S": 13}}, {"branches": 3, "range_cm-1": [227, 234], "kinetic_energy_percent": {"S": 36, "Mn": 36, "Ni": 29}}, {"branches": 9, "range_cm-1": [279, 332], "kinetic_energy_percent": {"S": 80, "Ni": 19}}, {"branches": 3, "range_cm-1": [401, 417], "kinetic_energy_percent": {"S": 50, "Mn": 45}}], "zero_point_energy_meV_per_atom": 45.4, "vibrational_free_energy_meV_per_atom": {"50 K": 45, "100 K": 43, "200 K": 29, "298 K": 7, "600 K": -102, "1000 K": -305}, "vibrational_entropy_J_per_K_mol_atoms": {"50 K": 2.2, "100 K": 7.3, "200 K": 17.8, "298 K": 26.0, "600 K": 42.2, "1000 K": 54.7}, "isochoric_heat_capacity_J_per_K_mol_atoms": {"50 K": 4.4, "100 K": 10.9, "200 K": 19.0, "298 K": 21.9, "600 K": 24.1, "1000 K": 24.6}, "isochoric_specific_heat_at_298_K_J_per_g_K": 0.487, "mean_on_site_force_constant_N_per_m": {"Ni": 141, "Mn": 317, "S": 165}, "rms_displacement_along_one_axis_at_298_K_Å": {"Ni": 0.1, "Mn": 0.077, "S": 0.094}, "rms_displacement_along_one_axis_at_0_K_Å": {"Ni": 0.047, "Mn": 0.038, "S": 0.05}}, "structure": {"cell": {"a": 5.134}, "sites": [["Ni", "3c", 0, 0.5, 0.5], ["Mn", "1b", 0.5, 0.5, 0.5], ["S", "4e", 0.2563, 0.2563, 0.2563]], "relaxed_in": "r²SCAN", "starting_structure": "a calculated one from the Alexandria database"}, "ground_state": {"method": "r²SCAN", "program": "dft", "energy_above_hull_meV_per_atom": 115, "magnetic_order": "ferrimagnetic", "kind_of_order_is_decided_in_this_method": false}, "notes_on_the_results": {"notes": ["The zone's boundary is listed only where a wave doubles the cell. The softest mode there has 49% of its kinetic energy on Ni, 35% on S and 16% on Mn, and moves the atoms mostly across the wavevector. Ni moves furthest.", "The remaining notes are on the crystal's structure and ground state.", "The magnetic order is undecided, since the lowest states are too close to rank with confidence."]}, "run_times": {"this_property": ["r²SCAN single point (8 atoms, 864 k-points, spin-polarised): 29 s on 4 vCPUs (AMD EPYC).", "r²SCAN single point, 15 runs (spin-polarised): from 49 s (8 atoms, 864 k-points) to 2.4 min (16 atoms, 432 k-points) on 16 vCPUs (AMD EPYC), summing to 27 min.", "phonopy, phonon spectrum and thermal properties from given force constants (8 atoms): 2 s on 4 vCPUs (AMD EPYC).", "phonopy, phonon density of states from given force constants (8 atoms): 1 s on 4 vCPUs (AMD EPYC).", "phonopy, phonon dispersion from given force constants (8 atoms): 1 s on 4 vCPUs (AMD EPYC).", "Together these used 7.2 vCPU-hours."]}}